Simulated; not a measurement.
{"formula": "Ba2InAsS5", "space_group": "Cmc2_1", "property": "refractive index and optical absorption", "method": {"name": "r²SCAN+rVV10 by independent particles, moved to HSE06's gap, without excitons, local fields, phonons or spin–orbit coupling", "program": "dft", "known_error": "In our tests on 54 crystals with direct gaps over 1.2 eV, it missed the refractive index measured below the gap by 3% on average, while Abbe numbers were about a quarter too high, and absorption near the edge was often only half the measured."}, "notes": ["Local fields, which are strong in a molecule or a molecular ion, would lower the index most along its bonds, and can halve the birefringence.", "The onsets share the error of HSE06's gap. In our tests on 150 semiconductors to which it gave 1 to 4 eV, HSE06 missed the measured gap by 0.3 eV on average, and was up to about 1 eV too narrow in ionic ones.", "The remaining notes are on the crystal's structure and ground state.", "The gap in r²SCAN+rVV10 is typically 20 to 30% too narrow, by our tests."], "values": {"refractive_index_at_long_wavelengths": 2.59, "electronic_permittivity": 6.73, "refractive_index_at_589_nm": 2.84, "refractive_index_at_589_nm_by_polarisation": {"along a": 3.09, "along b": 2.6, "along c": 2.82}, "birefringence_at_long_wavelengths": 0.307, "birefringence_at_589_nm": 0.483, "abbe_number": null, "onset_of_direct_absorption_at_1_per_μm_eV": 2.66, "onset_above_band_gap_eV": 0.69, "onset_of_direct_absorption_at_10_per_μm_eV": 2.95, "direct_absorption_at_589_nm_per_μm": 0, "efficiency_of_an_ideal_solar_cell_0.5_μm_thick_by_direct_absorption_percent": 6.9}, "structure": {"cell": {"a": 4.073, "b": 18.028, "c": 12.615}, "sites": [["Ba", "4a", 0, 0.114, 0], ["Ba", "4a", 0, 0.1327, 0.3904], ["As", "4a", 0, 0.2243, 0.6716], ["In", "4a", 0, 0.4357, 0.2366], ["S", "4a", 0, 0.0431, 0.6294], ["S", "4a", 0, 0.2836, 0.0458], ["S", "4a", 0, 0.3082, 0.3194], ["S", "4a", 0, 0.3475, 0.6921], ["S", "4a", 0, 0.4974, 0.905]], "relaxed_in": "r²SCAN+rVV10", "starting_structure": "a guess, made by putting other elements into a known structure and scaling its cell"}, "ground_state": {"method": "r²SCAN+rVV10", "program": "dft", "energy_above_hull_meV_per_atom": 50, "magnetic_order": "none"}, "notes_on_the_results": {"notes": ["Every transition is moved up by 0.53 eV, which makes the least direct gap 2.57 eV, as in HSE06. The band gap in HSE06 is 1.97 eV, and without phonons nothing is absorbed between the two.", "The transition across r²SCAN+rVV10's least direct gap, at Γ, is weak: its Kane energy 2|p|²/m is 0.05 eV, as a mean over polarisations (0.00 along a, 0.02 along b and 0.12 along c). That is summed over the 2 transitions within about 0.03 eV of the lowest. The first transition at that point whose mean Kane energy is 1 eV or more lies 0.37 eV higher.", "Some polarisation reaches 1 per μm at 2.59 eV, and at 2.73 eV all of them do, a spread of 0.14 eV. By axis, it is first reached at 2.73 eV along a, 2.70 eV along b and 2.59 eV along c.", "Up to 10 eV, the mean ε₂, smoothed, has peaks of 8.4 at 4.2 eV, 8.0 at 4.9 eV and 7.4 at 6.8 eV.", "The mean index rises by 0.2933 from 656 to 486 nm, for an Abbe number of 6.3, which doesn't count, since the crystal absorbs at or near those wavelengths.", "Sunlight (AM1.5G) offers 15.2 mA/cm² above the band gap of 1.97 eV, of which a film 500 nm thick on a mirror, with no reflection at its front, absorbs 4.6 by direct transitions. With only the radiative loss of a perfect absorber with that gap, a film's efficiency would be 6.9%. With so indirect a gap a real film also absorbs with a phonon's help, as silicon does, and could be far more efficient."]}, "run_times": {"this_property": ["HSE06 single point with band energies (18 atoms, 20 k-points, bands at 4 k-points): 54 s on 16 vCPUs (AMD EPYC).", "r²SCAN+rVV10 single point with independent-particle optics, 2 runs (18 atoms, 40 k-points): 2.1 min (1 k-point for the optics, 52 empty bands) and 46 min (104 empty bands) on 4 vCPUs (AMD EPYC).", "Together these used 3.5 vCPU-hours."]}}